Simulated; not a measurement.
{"series": "Responses to fields and strains: HfO2 with 2n La on cation sites and n anion vacancies, in a cell of 32 formula units, stress-free", "what_changes": "the number n", "about": "These values are gathered from the members' own records, and the series may have further members that aren't given here. A pair of members is compared in the methods that have both. The methods disagree on it if two put it in opposite orders, each by more than any stated margin, and it's otherwise too close to tell if one is within that margin. Signs are counted likewise. A percentage is null where the mean size is within the margin. Agreement between methods doesn't show that they're right.", "quantities": [{"quantity": "the polar phase's mean static permittivity", "methods_and_checks": ["DFT, for one domain at 0 K, from structures that the learned potential PET-MAD proposed. Each functional has its own relaxations. Against measurements, the static permittivity of stress-free cells in r²SCAN+rVV10 had errors of −31 to +145% (8 values) in HfO2 and its alloys and −11 to +27% (6 values) in ZrO2 and its alloys."], "members": [{"member": "n = 0 (Hf32O64)", "r²SCAN+rVV10": 20.9, "r²SCAN": 21.6, "PBEsol": 22.3, "LDA": 21.1, "HSE06": 20.8}, {"member": "n = 1 (Hf30La2O63)", "r²SCAN+rVV10": 22.0, "r²SCAN": 22.8, "PBEsol": 23.3, "LDA": 22.0, "HSE06": 22.0}, {"member": "n = 2 (Hf28La4O62)", "note": "In LDA and HSE06 the polar cell lies 25% of the way from the pure phase to the antipolar phase, so its piezoelectric constants can be far from an undistorted one's.", "r²SCAN+rVV10": 23.7, "r²SCAN": 24.6, "PBEsol": 25.1, "LDA": 23.9, "HSE06": 24.2}, {"member": "n = 3 (Hf26La6O61)", "note": "In every method the polar cell lies 28 to 36% of the way from the pure phase to another polar variant or the tetragonal phase, so its piezoelectric constants can be far from an undistorted one's.", "r²SCAN+rVV10": 23.4, "r²SCAN": 24.0, "PBEsol": 24.3, "LDA": 23.0, "HSE06": 22.7}], "agreement": {"margin": 0.2, "all methods": {"on_each_member's_sign": {"agree": 4, "disagree": 0}, "on_each_pair's_order": {"agree": 6, "disagree": 0}}, "r²SCAN against r²SCAN+rVV10": {"on_each_member's_sign": {"agree": 4, "disagree": 0}, "on_each_pair's_order": {"agree": 6, "disagree": 0}, "mean_difference": 0.75, "mean_absolute_difference_as_percent_of_the_mean_size": 3.3, "mean_absolute_difference_in_changes_between_members_as_percent_of_their_mean_size": 10.2}, "PBEsol against r²SCAN+rVV10": {"on_each_member's_sign": {"agree": 4, "disagree": 0}, "on_each_pair's_order": {"agree": 6, "disagree": 0}, "mean_difference": 1.25, "mean_absolute_difference_as_percent_of_the_mean_size": 5.6, "mean_absolute_difference_in_changes_between_members_as_percent_of_their_mean_size": 16.3}, "LDA against r²SCAN+rVV10": {"on_each_member's_sign": {"agree": 4, "disagree": 0}, "on_each_pair's_order": {"agree": 6, "disagree": 0}, "mean_difference": 0.0, "mean_absolute_difference_as_percent_of_the_mean_size": 0.9, "mean_absolute_difference_in_changes_between_members_as_percent_of_their_mean_size": 20.4}, "HSE06 against r²SCAN+rVV10": {"on_each_member's_sign": {"agree": 4, "disagree": 0}, "on_each_pair's_order": {"agree": 6, "disagree": 0}, "mean_difference": -0.075, "mean_absolute_difference_as_percent_of_the_mean_size": 1.4, "mean_absolute_difference_in_changes_between_members_as_percent_of_their_mean_size": 37.8}}}, {"quantity": "the polar phase's e33, in C/m²", "methods_and_checks": ["DFT, for one domain at 0 K, from structures that the learned potential PET-MAD proposed. Each functional has its own relaxations. Signs are for an axis along the polarisation, as counted from the fluorite structure. This quantity wasn't checked against measurements in HfO2 or ZrO2."], "members": [{"member": "n = 0 (Hf32O64)", "r²SCAN+rVV10": -1.4, "r²SCAN": -1.27, "PBEsol": -1.34, "LDA": -1.47, "HSE06": -1.3}, {"member": "n = 1 (Hf30La2O63)", "r²SCAN+rVV10": -1.46, "r²SCAN": -1.35, "PBEsol": -1.4, "LDA": -1.54, "HSE06": -1.37}, {"member": "n = 2 (Hf28La4O62)", "note": "In LDA and HSE06 the polar cell lies 25% of the way from the pure phase to the antipolar phase, so its piezoelectric constants can be far from an undistorted one's.", "r²SCAN": -0.3, "PBEsol": -0.27, "LDA": -0.21, "HSE06": -0.09}, {"member": "n = 3 (Hf26La6O61)", "note": "In every method the polar cell lies 28 to 36% of the way from the pure phase to another polar variant or the tetragonal phase, so its piezoelectric constants can be far from an undistorted one's.", "PBEsol": -0.8, "LDA": -0.77, "HSE06": -0.83}]}, {"quantity": "the polar phase's d33 with its plane clamped, in pm/V", "methods_and_checks": ["DFT, for one domain at 0 K, from structures that the learned potential PET-MAD proposed. Each functional has its own relaxations. Signs are for an axis along the polarisation, as counted from the fluorite structure. This quantity wasn't checked against measurements in HfO2 or ZrO2."], "members": [{"member": "n = 0 (Hf32O64)", "r²SCAN+rVV10": -3.42, "r²SCAN": -3.1, "PBEsol": -3.42, "LDA": -3.64, "HSE06": -3.11}, {"member": "n = 1 (Hf30La2O63)", "r²SCAN+rVV10": -3.93, "r²SCAN": -3.62, "PBEsol": -3.93, "LDA": -4.16, "HSE06": -3.62}, {"member": "n = 2 (Hf28La4O62)", "note": "In LDA and HSE06 the polar cell lies 25% of the way from the pure phase to the antipolar phase, so its piezoelectric constants can be far from an undistorted one's.", "r²SCAN": -0.88, "PBEsol": -0.62, "LDA": -0.32, "HSE06": 0.16}, {"member": "n = 3 (Hf26La6O61)", "note": "In every method the polar cell lies 28 to 36% of the way from the pure phase to another polar variant or the tetragonal phase, so its piezoelectric constants can be far from an undistorted one's.", "r²SCAN": -2.65, "PBEsol": -2.4, "LDA": -2.18, "HSE06": -2.44}]}, {"quantity": "the tetragonal phase's mean static permittivity", "methods_and_checks": ["DFT, for one domain at 0 K, from structures that the learned potential PET-MAD proposed. Each functional has its own relaxations. Against measurements, the static permittivity of stress-free cells in r²SCAN+rVV10 had errors of −31 to +145% (8 values) in HfO2 and its alloys and −11 to +27% (6 values) in ZrO2 and its alloys."], "members": [{"member": "n = 0 (Hf32O64)", "r²SCAN+rVV10": 79.6, "r²SCAN": 122.1, "PBEsol": 85.4, "LDA": 56.2, "HSE06": 81.3}, {"member": "n = 1 (Hf30La2O63)", "note": "In every method the tetragonal cell has distorted with the cell's own period, and only 30 to 50% of the Hf and Zr that could have eight bonds keep them. That can halve its permittivity.", "r²SCAN+rVV10": 39.4, "r²SCAN": 33.8, "PBEsol": 38.9, "LDA": 33.9, "HSE06": 34.4}, {"member": "n = 2 (Hf28La4O62)", "note": "In r²SCAN+rVV10 it's nearer to the cubic phase than to the tetragonal one. In every method the tetragonal cell has distorted with the cell's own period, and only 43 to 62% of the Hf and Zr that could have eight bonds keep them. That can halve its permittivity. The tetragonal phase's ions don't respond linearly to fields of ±1 MV/cm in r²SCAN+rVV10, so its linear values may hold only for much smaller ones.", "r²SCAN+rVV10": 33.7, "r²SCAN": 31.2, "PBEsol": 34.0, "LDA": 35.3, "HSE06": 30.9}, {"member": "n = 3 (Hf26La6O61)", "note": "No value in r²SCAN+rVV10. It distorted past our own limits for counting it as that phase."}], "agreement": {"margin": 0.6, "all methods": {"on_each_member's_sign": {"agree": 3, "disagree": 0}, "on_each_pair's_order": {"agree": 2, "disagree": 1}}, "r²SCAN against r²SCAN+rVV10": {"on_each_member's_sign": {"agree": 3, "disagree": 0}, "on_each_pair's_order": {"agree": 3, "disagree": 0}, "mean_difference": 11.5, "mean_absolute_difference_as_percent_of_the_mean_size": 33.1, "mean_absolute_difference_in_changes_between_members_as_percent_of_their_mean_size": 104.8}, "PBEsol against r²SCAN+rVV10": {"on_each_member's_sign": {"agree": 3, "disagree": 0}, "on_each_pair's_order": {"agree": 3, "disagree": 0}, "mean_difference": 1.87, "mean_absolute_difference_as_percent_of_the_mean_size": 4.3, "mean_absolute_difference_in_changes_between_members_as_percent_of_their_mean_size": 13.7}, "LDA against r²SCAN+rVV10": {"on_each_member's_sign": {"agree": 3, "disagree": 0}, "on_each_pair's_order": {"agree": 2, "disagree": 1}, "mean_difference": -9.1, "mean_absolute_difference_as_percent_of_the_mean_size": 20.0, "mean_absolute_difference_in_changes_between_members_as_percent_of_their_mean_size": 54.5}, "HSE06 against r²SCAN+rVV10": {"on_each_member's_sign": {"agree": 3, "disagree": 0}, "on_each_pair's_order": {"agree": 3, "disagree": 0}, "mean_difference": -2.03, "mean_absolute_difference_as_percent_of_the_mean_size": 6.2, "mean_absolute_difference_in_changes_between_members_as_percent_of_their_mean_size": 14.6}}}, {"quantity": "the monoclinic phase's mean static permittivity", "methods_and_checks": ["DFT, for one domain at 0 K, from structures that the learned potential PET-MAD proposed. Each functional has its own relaxations. Against measurements, the static permittivity of stress-free cells in r²SCAN+rVV10 had errors of −31 to +145% (8 values) in HfO2 and its alloys and −11 to +27% (6 values) in ZrO2 and its alloys."], "members": [{"member": "n = 0 (Hf32O64)", "r²SCAN+rVV10": 17.3, "r²SCAN": 17.6, "PBEsol": 18.2, "LDA": 17.5, "HSE06": 17.0}, {"member": "n = 1 (Hf30La2O63)", "r²SCAN+rVV10": 18.1, "r²SCAN": 18.5, "PBEsol": 19.0, "LDA": 18.1, "HSE06": 17.9}, {"member": "n = 2 (Hf28La4O62)", "r²SCAN+rVV10": 18.5, "r²SCAN": 19.0, "PBEsol": 19.4, "LDA": 18.4, "HSE06": 18.3}, {"member": "n = 3 (Hf26La6O61)", "r²SCAN+rVV10": 19.1, "r²SCAN": 19.4, "PBEsol": 19.8, "LDA": 19.0, "HSE06": 18.6}], "agreement": {"margin": 0.2, "all methods": {"on_each_member's_sign": {"agree": 4, "disagree": 0}, "on_each_pair's_order": {"agree": 6, "disagree": 0}}, "r²SCAN against r²SCAN+rVV10": {"on_each_member's_sign": {"agree": 4, "disagree": 0}, "on_each_pair's_order": {"agree": 6, "disagree": 0}, "mean_difference": 0.375, "mean_absolute_difference_as_percent_of_the_mean_size": 2.1, "mean_absolute_difference_in_changes_between_members_as_percent_of_their_mean_size": 12.1}, "PBEsol against r²SCAN+rVV10": {"on_each_member's_sign": {"agree": 4, "disagree": 0}, "on_each_pair's_order": {"agree": 6, "disagree": 0}, "mean_difference": 0.85, "mean_absolute_difference_as_percent_of_the_mean_size": 4.7, "mean_absolute_difference_in_changes_between_members_as_percent_of_their_mean_size": 10.3}, "LDA against r²SCAN+rVV10": {"on_each_member's_sign": {"agree": 4, "disagree": 0}, "on_each_pair's_order": {"agree": 6, "disagree": 0}, "mean_difference": 0.0, "mean_absolute_difference_as_percent_of_the_mean_size": 0.5, "mean_absolute_difference_in_changes_between_members_as_percent_of_their_mean_size": 17.2}, "HSE06 against r²SCAN+rVV10": {"on_each_member's_sign": {"agree": 4, "disagree": 0}, "on_each_pair's_order": {"agree": 6, "disagree": 0}, "mean_difference": -0.3, "mean_absolute_difference_as_percent_of_the_mean_size": 1.6, "mean_absolute_difference_in_changes_between_members_as_percent_of_their_mean_size": 17.2}}}]}